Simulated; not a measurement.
{"formula": "PaCu4Ag", "space_group": "F-43m", "property": "effective masses", "method": {"name": "r²SCAN without spin–orbit coupling or phonons, as the bare bands' conductivity masses, averaged over each edge's carriers at 300 K", "program": "The DFT code and BoltzTraP2 26.3.1"}, "notes": ["The distance to the next band is the least at one k-point, among the states within 0.1 eV of the edge.", "In reality an actinide's 5f bands are much changed by spin–orbit coupling and by correlation, which are left out, so the figures for any edge that is made of them are only a rough guide.", "Coordinates of k are in the reciprocal axes of the conventional cell.", "The remaining notes are on the crystal's structure and ground state.", "Few compounds of Pa have been made, so a missing competing phase is likelier than usual.", "The ground state's two gaps alone don't show whether spin–orbit coupling has inverted the bands.", "In an intermetallic compound, boride, carbide or silicide of a transition metal, the gap in r²SCAN can be too wide as well as too narrow.", "With spin–orbit coupling a gap in r²SCAN is usually too narrow, unless the bands are inverted, so it needn't be nearer the real one than the gap without."], "caution": "Some of these results are doubtful; see the notes after them.", "values": {"electron_mass_mₑ": 13, "electron_density_of_states_mass_mₑ": 33, "effective_density_of_conduction_states_at_300_K_per_cm3": 4.8e+21, "conduction_bottom_at": "near k = (0.18, 0.18, 0)", "distance_to_the_next_conduction_band_eV": 0.0, "hole_mass_mₑ": 0.97, "hole_density_of_states_mass_mₑ": 3.3, "effective_density_of_valence_states_at_300_K_per_cm3": 1.5e+20, "valence_top_at": "W", "distance_to_the_next_valence_band_eV": 1.1}, "structure": {"cell": {"a": 7.1}, "sites": [["Pa", "4a", 0, 0, 0], ["Cu", "16e", 0.6236, 0.6236, 0.6236], ["Ag", "4c", 0.25, 0.25, 0.25]], "relaxed_in": "r²SCAN", "starting_structure": "a calculated one from the Open Quantum Materials Database"}, "ground_state": {"method": "r²SCAN", "program": "dft", "energy_above_hull_meV_per_atom": 0, "magnetic_order": "none"}, "notes_on_the_results": {"notes": ["HSE06 puts the conduction bottom at Γ, so the electrons' masses may differ from these.", "Spin–orbit coupling may invert these bands, which would make these masses false."], "on_the_method": {"known_error": "We have no test on bands as narrow as its electrons', whose masses depend strongly on the functional, and whose real carriers often hop as small polarons."}}, "run_times": {"this_property": ["r²SCAN single point with band energies, 7 runs (6 atoms, 6×6×6 k-mesh): from 8 s (bands at 1 k-point) to 58 s (bands at 320 k-points) on 4 vCPUs (Intel Xeon), summing to 3.4 min.", "BoltzTraP2, band interpolation and Boltzmann transport (6 atoms, 10 bands, 430 irreducible k-points): 26 s on 4 vCPUs (AMD EPYC).", "Together these used 15 vCPU-minutes."]}}